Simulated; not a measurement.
{"formula": "Ca6Cu2Ag", "space_group": "Immm", "property": "orbital make-up of the electronic states", "method": {"name": "r²SCAN, with Löwdin's projections of the states", "program": "our DFT code", "known_error": "In our tests on 61 crystals, our DFT code and VASP agreed within 0.05 eV on a centre and 1 point on a share nine times in ten, but another choice of orbitals often changes a share by 10 to 60% of itself, and typically moves a centre by 0.1 eV, or by 0.3 for an early metal's d and 0.7 for a metal's p."}, "notes": ["Our DFT code projects the states on free atoms' orbitals, made orthogonal by Löwdin's method, and our own script averages over energy, so counts and shares are approximate.", "A shell's centre is the mean energy of the middle 80% of its filled states, over all its element's atoms, and its marks are the means around their 10% and 90% points. Its count includes its share of the bonds, so a formally empty shell has one too.", "Energies are from the Fermi level, and states are counted down to −12 eV. A shell may have gaps between its marks, so its centre is a mean and needn't be a level. Weight in a distant band can pull a mark far out, and the centre too.", "Densities of states are of both spins, and are converged to about 5%, except beside narrow peaks and in dips. Those at the Fermi level are averaged over about 0.1 eV, so beside a steep edge they take in its tail.", "The empty d shell of Ca is projected on for the shares, and not for the counts.", "The d shell of Ca is wide enough to take in part of the neighbours' states, so its weight at the Fermi level can be too high."], "caution": "Some of these results are doubtful; see the notes after them.", "structure": {"cell": {"a": 9.819, "b": 10.069, "c": 10.74}, "sites": [["Ca", "8l", 0, 0.3038, 0.2321], ["Ca", "8m", 0.1979, 0, 0.1753], ["Ca", "8n", 0.2842, 0.318, 0], ["Cu", "4g", 0, 0.1245, 0], ["Cu", "4i", 0, 0, 0.3872], ["Ag", "2b", 0, 0.5, 0.5], ["Ag", "2d", 0.5, 0, 0.5]], "relaxed_in": "r²SCAN", "starting_structure": "a calculated one from the Alexandria database"}, "values": {"filled_shells": {"Cu 3d": {"electrons_per_atom": 9.9, "centre_eV": -3.08, "lower_mark_eV": -3.5, "upper_mark_eV": -2.6}, "Ag 4d": {"electrons_per_atom": 9.9, "centre_eV": -4.73, "lower_mark_eV": -4.9, "upper_mark_eV": -4.5}}, "states_at_the_fermi_level_per_eV_per_atom": 0.78, "mean_states_per_eV_per_atom_in_ranges_from_the_fermi_level": {"−1.5 to 0 eV": 0.48, "−0.3 to 0 eV": 0.62, "0 to 0.3 eV": 0.95, "0 to 1.5 eV": 0.9}, "shares_at_the_fermi_level_percent": {"Ca 3d": 56, "Cu 3d": 2, "the rest": 42}, "states_at_the_fermi_level_per_eV_per_atom_of_its_element": {"Ca 3d": 0.65, "Cu 3d": 0.053, "Ag 4d": 0.025}}, "ground_state": {"method": "r²SCAN", "program": "our DFT code", "energy_above_hull_meV_per_atom": 44, "magnetic_order": "none"}, "notes_on_the_results": {"notes": ["Within 1.5 eV of the Fermi level the density of states, per eV and atom and averaged over about 0.1 eV, is highest (1.20) at +0.60 eV. Within 1.5 eV of the Fermi level it is lowest (0.26) at −1.25 eV.", "The rest of the states lies in shells that aren't named, such as most elements' outer s, or in no orbital, as between the atoms. At the Fermi level it is so large that the named shells are a poor description. Most metals' empty p shells aren't projected on, so their neighbours' counts and shares take in part of that weight."]}, "run_times": {"this_property": ["Our DFT code, r²SCAN single point with density of states, 2 runs (18 atoms, 5×5×5 k-mesh, 10×10×10 k-mesh for the density of states): 74 s to 2.4 min each on 16 vCPUs.", "Of these, the runs added for the analysis of the shells (methods run: r²SCAN) used 38 vCPU-minutes.", "Of these, the runs added for the analysis of the Fermi level (methods run: r²SCAN) used 20 vCPU-minutes.", "A calculation may also rest on runs that weren't added for it."]}}